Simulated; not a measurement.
{"formula": "Cu3Zn7", "space_group": "C2/m", "property": "optical response and colour of a metal", "method": {"name": "r²SCAN", "program": "dft", "known_error": "In our tests on 21 metals, its reflectance near 633 nm missed the measured one by 4 percentage points in the median, but by 19 to 28 in copper, TiN and AuAl₂, and in an earlier test by 38 in VN."}, "notes": ["The spectrum is that of independent particles, without local fields or spin–orbit coupling. The free electrons' damping isn't calculated, but taken as 0.1 eV. The transitions between bands are smeared by 0.1 eV, and their lifetimes, which would smooth peaks and dips, are left out.", "A reflectance is a flat surface's at normal incidence, and the colour is that of its mirror reflection in daylight. They and ε are means over polarisations. The film is free-standing and has that mean ε, and the sunlight is AM1.5G. The sphere is far smaller than the wavelength, and a value for a range is a mean over photon energy.", "r²SCAN puts the filled d bands of Cu too high, so any transitions from them begin too low, in a true metal by some tenths of an eV.", "The lowest plasmon is taken as the first energy at which ε₁ rises through zero with an ε₂ under 2, or under 5 if that zero is sharp. The strongest peak of energy loss can lie far higher. Over 8 eV ε₁ often grazes zero, so the plasmon can be many eV wide, and another zero could have counted. Its energy hasn't been tested against measurement."], "values": {"unscreened_plasma_energy_of_free_electrons_eV": 9.24, "least_unscreened_plasma_energy_over_polarisations_eV": 9.04, "polarisation_of_plasmon_and_onset": "none, as they are those of the mean ε", "lowest_plasmon_eV": 12.43, "interband_onset_eV": null, "reflectance_percent": {"450 nm": 73, "550 nm": 73, "633 nm": 74, "650 nm": 74}, "permittivity_at_633_nm": {"ε1": -19, "ε2": 23}, "interband_ε2": {"0.5 eV": 13, "0.75 eV": 4.4, "1 eV": 2.9, "1.25 eV": 11, "1.5 eV": 25, "2 eV": 21, "3 eV": 9.7, "5 eV": 5.6}, "plasmonic_quality_−ε1/ε2_at_633_nm": 0.85, "colour_CIELAB": {"L*": 89, "a*": 0, "b*": 1, "C*": 1}, "sunlight_absorbed_by_an_opaque_piece_percent": 21, "daylight_through_a_10_nm_film_percent": 18, "width_of_hyperbolic_range_eV": 0.0, "absorption_of_a_small_sphere_in_water_um2_per_um3": {"400 to 700 nm": 12, "700 to 1350 nm": 2.9}, "mean_interband_ε2_from_800_to_2500_nm": 9.9}, "structure": {"cell": {"a": 13.466, "b": 3.757, "c": 5.248, "beta": 102.57}, "sites": [["Cu", "2a", 0, 0, 0], ["Cu", "4i", 0.199, 0, 0.6018], ["Zn", "2c", 0, 0, 0.5], ["Zn", "4i", 0.201, 0, 0.1083], ["Zn", "4i", 0.3968, 0, 0.695], ["Zn", "4i", 0.4, 0, 0.197]], "relaxed_in": "r²SCAN", "starting_structure": "a calculated one from the Alexandria database"}, "ground_state": {"method": "r²SCAN", "program": "dft", "energy_above_hull_meV_per_atom": 43, "magnetic_order": "none"}, "notes_on_the_results": {"notes": ["The free electrons' plasma energy is 9.24 eV (9.4 along b, 9.3 nearly perpendicular to the ab plane and 9.0 at 5° from a). With the transitions between bands, the lowest plasmon lies at 12.43 eV, where the mean ε₁ rises through zero and ε₂, with the free electrons' part, is 1.0.", "Up to 8 eV, the mean ε₂ of the transitions between bands has local peaks of 26 at 1.6 eV and 9.0 at 4.2 eV. It is already over 1 at 0.3 eV, the lowest energy that is looked at, so no onset is given. A clear window, in which it stays under 1 just above the plasmon, is looked for only where the plasmon lies under 5 eV.", "At 633 nm, depending on the polarisation, the reflectance runs from 73 to 76%, a contrast of 3 points.", "The absorption of a small sphere of it in water has no strong, clear peak between 0.5 and 5 eV, but rises to 81 μm² per μm³ by 5 eV. The sphere's plasmon needs ε₁ near −3.5 and a small ε₂."]}, "run_times": {"this_property": ["r²SCAN single point with independent-particle optics (10 atoms, 540 k-points, 270-point k-mesh for the optics, 114 bands, k·p interpolation between the k-points): 59 s on 16 vCPUs (AMD EPYC)."]}}